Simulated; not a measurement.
{"reaction": "RhBr3 + SiH4 → RhHBr2 + SiH3Br", "what": "Exchange of Br in rhodium tribromide with SiH4, giving the hydride and SiH3–Br, in the gas", "about": "Each species is calculated as one uncharged molecule in vacuum, in its lowest form found, whatever its form in a real solid, liquid or vapour. Molecules are chosen to fill series, and some have never been made.", "series": ["Exchange of Br in MBr3 with SiH4, giving the hydride and SiH3–Br, in the gas", "Exchange of X in RhX3 with SiH4, giving the hydride and SiH3–X, in the gas", "Exchange of Br in RhBr3 with a co-reactant, in the gas"], "method": {"program": "The DFT code, in Gaussian basis sets, with all electrons and scalar relativity (X2C).", "structures": "Shapes, conformers and spins were searched with the learned potential OrbMol-v2. The lowest few of each spin were then relaxed in PBE0-D3(BJ), which also gave the harmonic vibrations. That used x2c-TZVPPall on C and H, and the energies' basis on other atoms.", "energies": "Single points on those structures, each with a search for lower electronic states, in x2c-TZVPPall (quadruple zeta from K on) with added diffuse functions, and with no counterpoise correction. Open shells are unrestricted, and so is a singlet where that lowers it. Each species has the spin that is lowest in ωB97M-V, which is the main method. ωB97M(2) is a double hybrid. Its second-order term can fail badly for a partly filled d shell, above all in the first row.", "CCSD(T)": "On restricted Hartree–Fock orbitals, in x2c-TZVPPall, plus MP2's change on going to x2c-QZVPPall with added diffuse functions. Hf to Hg instead have cc-pwCVTZ-PP and cc-pwCVQZ-PP, with core potentials. The valence is correlated, with any shells just under it, and the rest is frozen. It isn't extrapolated to a complete basis.", "thermal_terms": "An ideal gas at 1 bar, of rigid rotors with PBE0-D3(BJ)'s unscaled harmonic vibrations. The entropy of modes under about 100 cm⁻¹ is damped by Grimme's formula. Only one conformer counts, so entropies and free energies of floppy molecules are rough. All the methods share these terms, and the spin–orbit shift.", "charges_and_bond_orders": "Intrinsic charges and spin populations come from the DFT code's own form of intrinsic atomic orbitals, and bond orders are Wiberg–Mayer indices in similar orbitals.", "spin_orbit_coupling": "Its shift is that of self-consistent two-component PBE0, in a triple-zeta basis with spin–orbit core potentials on heavy atoms. A light degenerate radical has its first-order lowering instead, and a free F, Cl or Br atom has its hydride's shift plus that lowering (an atom's from the DFT code's built-in PBE atom)."}, "check_against_measurements": "This reaction counts as unchecked, as the check had too few cases like it. On 30 measured exchange enthalpies (nearly all the mean, per ligand, of replacing all of a centre's halides, methyls or hydrides with HF or water), ωB97M-V is off by a mean of 5 kJ/mol (11%), and passes the marks that were set beforehand.", "check_of_the_search": "Of 139 random reactions that were searched again, with 2.5 times the effort and other random starts, 0 of 263 species and 2 of 32 saddles came out over 4 kJ/mol lower. The largest fall in a barrier was 41 kJ/mol (13%). The reaction enthalpies moved by a mean of 0.1 kJ/mol (0.04%). That leaves out 1 whose repeat hadn't ended.", "doubts": ["Some of these results are doubtful; see the notes after them."], "products_less_reactants": {"enthalpy_at_298_K_kJ_per_mol": {"ωB97M-V": -65.2, "PBE0-D3(BJ)": -53.9, "r²SCAN-D4": -42.7, "ωB97M(2)": -48.0, "CCSD(T)": -60.5}, "agreement": "The 5 values agree on its sign. They span 23 kJ/mol, or 35% of ωB97M-V's.", "its_parts_kJ_per_mol": {"ωB97M-V electronic energy": -66.4, "spin–orbit shift": 0.8, "PBE0-D3(BJ) zero-point energy": 3.3, "heating to 298 K": -3.0}, "PBE0-D3(BJ)_entropy_at_298_K_J_per_mol_K": 25, "ωB97M-V_Gibbs_energy_at_1_bar_kJ_per_mol": {"298 K": -73, "500 K": -80, "700 K": -87}, "D3(BJ)_dispersion's_part_of_PBE0's_value_kJ_per_mol": 2.3}, "barrier": {"path": "One step, in the reactant's spin, in which one molecule of silane passes a hydrogen to the centre and takes the ligand, through a four-membered ring. No other mechanism was searched, and one may be faster. Oxidative addition followed by reductive elimination, a common path on a centre with d electrons to spare, wasn't searched.", "no_result": "In 48 tries the learned potential OrbMol-v2 found no saddle point that joins these reactants and products. That doesn't show that there is none."}, "species": [{"species": "RhBr3", "name": "rhodium tribromide", "formula": "Br3Rh", "spin": "singlet", "spins_tried": ["singlet", "triplet", "quintet"], "electronic_energies_of_other_low_spins_over_this_one_kJ_per_mol": {"triplet": {"ωB97M-V": 11.5, "PBE0-D3(BJ)": -6.4, "r²SCAN-D4": -15.2, "ωB97M(2)": 14.8}, "quintet": {"ωB97M-V": 37.4, "PBE0-D3(BJ)": 13.6, "r²SCAN-D4": -2.6, "ωB97M(2)": 43.6}}, "starts_relaxed": {"by the learned potential": 54, "by DFT, until clearly higher": 15}, "in_PBE0-D3(BJ)": {"bonds_to_the_centre": [{"ligand": "Br", "count": 3, "distances_Å": {"Rh–Br": 2.287}, "bond_order": 0.92, "relaxed_force_constant_N_per_m": 244, "ligand's_intrinsic_charge_e": -0.2}], "angles_degrees": {"Br–Rh–Br": [106]}, "centre's_charge_e": {"intrinsic": 0.6, "Bader": 0.65}, "dipole_moment_D": 1.39, "highest_filled_level_eV": -7.71, "orbital_gap_eV": 3.13, "zero_point_energy_kJ_per_mol": 6.5, "entropy_at_298_K_J_per_mol_K": 364, "strongest_harmonic_infrared_bands_[cm⁻¹,km/mol]": [[274, 4], [316, 39]], "atoms_Å": "Rh 0.000 0.000 0.000; Br 0.152 -0.663 -2.183; Br 2.062 0.816 0.559; Br -0.280 -1.911 1.224"}}, {"species": "SiH4", "name": "silane", "formula": "H4Si", "smiles": "[SiH4]", "spin": "singlet"}, {"species": "RhHBr2", "name": "dibromohydridorhodium", "formula": "HBr2Rh", "spin": "singlet", "spins_tried": ["singlet", "triplet", "quintet"], "electronic_energies_of_other_low_spins_over_this_one_kJ_per_mol": {"triplet": {"ωB97M-V": 1.5, "PBE0-D3(BJ)": -11.9, "r²SCAN-D4": -19.8, "ωB97M(2)": 6.2}}, "starts_relaxed": {"by the learned potential": 42, "by DFT, until clearly higher": 15}, "in_PBE0-D3(BJ)": {"bonds_to_the_centre": [{"ligand": "H", "count": 1, "distances_Å": {"Rh–H": 1.495}, "bond_order": 0.84, "relaxed_force_constant_N_per_m": 316, "ligand's_intrinsic_charge_e": 0.03}, {"ligand": "Br", "count": 2, "distances_Å": {"Rh–Br": 2.291}, "bond_order": 0.91, "relaxed_force_constant_N_per_m": 245, "ligand's_intrinsic_charge_e": -0.25}], "angles_degrees": {"Br–Rh–Br": [107], "Br–Rh–H": [91]}, "centre's_charge_e": {"intrinsic": 0.46, "Bader": 0.49}, "dipole_moment_D": 2.41, "highest_filled_level_eV": -7.43, "orbital_gap_eV": 3.19, "zero_point_energy_kJ_per_mol": 24.0, "entropy_at_298_K_J_per_mol_K": 332, "strongest_harmonic_infrared_bands_[cm⁻¹,km/mol]": [[288, 8], [318, 14], [466, 9], [557, 1], [2320, 10]], "atoms_Å": "Rh 0.000 0.000 0.000; H 1.310 -0.661 -0.284; Br 1.032 2.036 0.197; Br -0.062 -0.944 2.087"}}, {"species": "SiH3Br", "name": "bromosilane", "formula": "H3BrSi", "spin": "singlet", "starts_relaxed": {"by the learned potential": 16, "by DFT, until clearly higher": 3}, "in_PBE0-D3(BJ)": {"bonds_to_the_centre": [{"ligand": "H", "count": 3, "distances_Å": {"Si–H": 1.48}, "bond_order": 0.94, "relaxed_force_constant_N_per_m": 290, "ligand's_intrinsic_charge_e": -0.11}, {"ligand": "Br", "count": 1, "distances_Å": {"Si–Br": 2.217}, "bond_order": 0.96, "relaxed_force_constant_N_per_m": 234, "ligand's_intrinsic_charge_e": -0.28}], "angles_degrees": {"Br–Si–H": [108], "H–Si–H": [111]}, "centre's_charge_e": {"intrinsic": 0.62, "Bader": 2.69}, "dipole_moment_D": 1.25, "highest_filled_level_eV": -8.46, "orbital_gap_eV": 7.8, "zero_point_energy_kJ_per_mol": 67.2, "entropy_at_298_K_J_per_mol_K": 263, "strongest_harmonic_infrared_bands_[cm⁻¹,km/mol]": [[428, 40], [921, 284], [942, 96], [2240, 58], [2255, 161]], "atoms_Å": "Si 0.000 0.000 0.000; H -0.192 -1.029 -1.046; H -1.290 0.641 0.340; H 0.618 -0.595 1.205; Br 1.367 1.556 -0.791"}}], "notes_on_the_results": {"doubts": ["The methods disagree on the spin of RhBr3: the triplet is lower in PBE0-D3(BJ) and r²SCAN-D4. Every value is for the singlet.", "The methods disagree on the spin of RhBr3: the quintet is lower in r²SCAN-D4. Every value is for the singlet.", "The methods disagree on the spin of RhHBr2: the triplet is lower in PBE0-D3(BJ) and r²SCAN-D4. Every value is for the singlet."]}, "run_times": ["search over shapes, conformers and spins, with the learned potential OrbMol-v2, 4 runs (4 to 5 atoms): 10 to 29 s each on 4 vCPUs (AMD EPYC).", "PBE0-D3(BJ) relaxations and vibrations, in the DFT code, 4 runs (4 to 5 atoms): 10 to 11,220 s each on 4 vCPUs (AMD EPYC).", "single points in four functionals, with PBE0's charges and bond orders, in the DFT code, 7 runs (4 to 5 atoms): 12 to 645 s each on 4 vCPUs (AMD EPYC).", "PBE0 single points without and with spin–orbit coupling, in the DFT code, 4 runs (4 to 5 atoms): 2 to 59 s each on 4 vCPUs (AMD EPYC).", "CCSD(T) in a triple-zeta basis, and MP2 in a quadruple-zeta one, in the DFT code (4 atoms): 84 s on 16 vCPUs (AMD EPYC).", "CCSD(T) in a triple-zeta basis, and MP2 in a quadruple-zeta one, in the DFT code, 2 runs (5 atoms): 5 to 7 s each on 4 vCPUs (AMD EPYC).", "CCSD(T) in a triple-zeta basis, and MP2 in a quadruple-zeta one, in the DFT code (4 atoms): 35 s on 8 vCPUs (AMD EPYC).", "search for the saddle point, with the learned potential OrbMol-v2 (9 atoms): 409 s on 4 vCPUs (AMD EPYC)."]}